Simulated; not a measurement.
{"formula": "Ni", "space_group": "Fm-3m", "property": "relaxed structure and ground state", "method": {"name": "r²SCAN", "program": "VASP 6.6.1", "in_general": "The crystal is relaxed with density functional theory in VASP, a plane-wave PAW code, using r²SCAN, a meta-GGA functional, with spin. DFT starts from a learned potential's guess (PET-MAD or PET-OMat) where that lies near the starting structure, and from the starting structure too where the guess goes far. A few collinear magnetic orders are tried wherever a moment survives, and the relaxation keeps the starting symmetry unless such an order lowers it. All this is at 0 K, for perfectly ordered crystals, without zero-point energy, spin–orbit coupling, a Hubbard U or long-range dispersion forces. VASP gives the energies, forces and stresses, and our own optimiser moves the atoms and the cell, with the stress corrected for the finite cutoff.", "caveats": ["In our tests r²SCAN made most magnetic metals' net moments too large, a few by over half. A weak moment can be several times too large, and even a large one may not be real."]}, "notes": ["In our tests r²SCAN made most magnetic metals' net moments too large, a few by over half. A weak moment can be several times too large, and even a large one may not be real."], "values": {"volume_Å3_per_atom": 10.51, "density_g_per_cm3": 9.28, "formation_energy_eV_per_atom": 0.0, "cohesive_energy_eV_per_atom": 4.63, "band_gap_eV": 0.0, "magnetic_order": "ferromagnetic", "net_spin_moment_μB_per_formula_unit": 0.75, "largest_atomic_spin_moment_μB": 0.82}, "structure": {"cell": {"a": 3.477}, "sites": [["Ni", "4a", 0, 0, 0]], "relaxed_in": "r²SCAN", "starting_structure": "a measured one from the Crystallography Open Database", "before_relaxation": {"space_group": "Fm-3m", "cell": {"a": 3.524}, "sites": [["Ni", "4a", 0, 0, 0]]}}, "measured": ["Measured at 293 K: a = 3.524 Å (Suh et al., Journal of Materials Science, 1988; COD 9013024). The relaxed volume is 4.0% smaller."], "notes_on_the_results": {"notes": ["Relaxed Ni: space group Fm-3m, 1 atom in the primitive cell, 10.51 Å³ per atom, 9.28 g/cm³", "Neighbours: Ni has 12 Ni at 2.46 Å [cuboctahedron].", "Formation energy: 0.000 eV per atom, from ferromagnetic fcc Ni (space group Fm-3m).", "Magnetism: ferromagnetic, with a net moment of 0.75 μB per formula unit (μ₀M = 0.833 T). The moments within atomic spheres, whose radii are about 0.4 of each atom's shortest bond and so grow with it, are Ni 0.82 μB.", "This is the lowest state found from seven collinear starts. On the structure relaxed from parallel spins, rougher runs with fewer k-points give the states these energies in meV per Ni, by the share of Ni–Ni pairs that are opposed: parallel, 0; 1/4 at 2.46 Å and half at 3.48 Å, +67; 1/3 at 2.46 Å and 1/3 at 3.48 Å, +92; half at 2.46 Å and all at 3.48 Å (0.5 μB on Ni), +95. With each relaxed and with the full k-points, the best other state of short period lies 90 meV per Ni higher. An order that turns over less often, as with two layers up and two down, or unevenly, as with one spin in four, lies closer to parallel spins, at +67 meV per Ni in the rougher runs, but isn't counted as the best other state. The list leaves out further states, from +118 up.", "Band gap (r²SCAN): none, so it is a metal. The density of states at the Fermi level, averaged over about 0.1 eV, is 1.16 per eV per atom. Its spin polarisation is 75%, in favour of the minority spin."]}, "run_times": {"this_calculation": ["VASP, r²SCAN single point, 9 runs (light settings): from 13 s (1 atom, 15×15×15 k-mesh) to 2.5 min (4 atoms, 1,024 k-points, spin-polarised) on 4 vCPUs (AMD EPYC), summing to 9.8 min.", "The learned potential PET-OMat, finite-difference Hessian to precondition DFT's relaxation, 4 runs: from 8 s to 14 s (both of those: 1 atom) on 4 vCPUs (Intel Xeon), summing to 42 s.", "VASP, r²SCAN relaxation, 2 runs (1 atom, spin-polarised, 2 steps): 58 s (16×16×16 k-mesh) and 1.8 min (22×22×22 k-mesh) on 4 vCPUs (AMD EPYC).", "VASP, r²SCAN relaxation, 2 runs (2 atoms, spin-polarised, 2 steps): 2.0 min (2,048 k-points) and 4.6 min (5,324 k-points) on 16 vCPUs.", "VASP, r²SCAN single point with band energies (1 atom, 22×22×22 k-mesh, bands at 298 k-points, spin-polarised): 64 s on 4 vCPUs (AMD EPYC).", "Together these used 2.7 vCPU-hours."]}}